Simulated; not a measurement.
{"formula": "KB6", "space_group": "Pm-3m", "property": "cell", "units": {"volume": "Å³ per atom", "a": "Å"}, "notes": ["A calculated cell leaves out zero-point and thermal expansion, unless its method names them.", "The starting structure is a calculated one from the Materials Project, with 7 atoms in the primitive cell.", "A method without structure_from relaxed the crystal itself. Its time sums all of its runs on this crystal, with any search of magnetic orders. A method with structure_from starts from that ground state, whose runs its time leaves out, and so does one with relaxed_again_from, which then relaxes the crystal by its own method. Runs on elements and free atoms, which many crystals share, are mostly left out too. Machines differ, so like runs' times can differ severalfold. K-points are counted before symmetry."], "calculated": {"the local density approximation": [{"method": "LDA", "program": "our DFT code", "values": {"volume": 10.29, "a": 4.161}, "vCPU_hours": 0.033, "longest_run": "Our DFT code, LDA relaxation (7 atoms, 9×9×9 k-mesh, 6 steps): 8 s on 4 vCPUs (AMD EPYC)"}], "GGAs": [{"method": "AM05", "program": "VASP 6.6.1", "values": {"volume": 10.62, "a": 4.204}}, {"method": "BLYP", "program": "our DFT code", "values": {"volume": 10.92, "a": 4.244}, "vCPU_hours": 0.031, "longest_run": "Our DFT code, BLYP relaxation (7 atoms, 500 k-points, 6 steps): 8 s on 4 vCPUs (AMD EPYC)"}, {"method": "PBE", "program": "VASP 6.6.1", "values": {"volume": 10.76, "a": 4.223}}, {"method": "PBE", "program": "our DFT code", "values": {"volume": 10.76, "a": 4.223}, "vCPU_hours": 0.028, "longest_run": "Our DFT code, PBE relaxation (7 atoms, 500 k-points, 6 steps): 5 s on 4 vCPUs (AMD EPYC)"}, {"method": "PBEsol", "program": "our DFT code", "values": {"volume": 10.58, "a": 4.2}, "vCPU_hours": 0.032, "longest_run": "Our DFT code, PBEsol single point with band energies (7 atoms, 686 k-points, bands at 118 k-points): 8 s on 4 vCPUs (AMD EPYC)"}, {"method": "PBEsol", "program": "VASP 6.6.1", "values": {"volume": 10.57, "a": 4.199}}, {"method": "revPBE", "program": "our DFT code", "values": {"volume": 10.97, "a": 4.25}, "vCPU_hours": 0.029, "longest_run": "Our DFT code, revPBE relaxation (7 atoms, 500 k-points, 6 steps): 5 s on 4 vCPUs (AMD EPYC)"}, {"method": "RPBE", "program": "our DFT code", "values": {"volume": 11.03, "a": 4.258}, "vCPU_hours": 0.031, "longest_run": "Our DFT code, RPBE single point with band energies (7 atoms, 9×9×9 k-mesh, bands at 118 k-points): 6 s on 4 vCPUs (AMD EPYC)"}], "GGAs with dispersion forces": [{"method": "BEEF-vdW", "program": "VASP 6.6.1", "values": {"volume": 10.8, "a": 4.228}}, {"method": "optB86b-vdW", "program": "VASP 6.6.1", "values": {"volume": 10.68, "a": 4.213}}, {"method": "optB88-vdW", "program": "VASP 6.6.1", "values": {"volume": 10.67, "a": 4.212}}, {"method": "PBE+D3", "program": "our DFT code", "values": {"volume": 10.53, "a": 4.193}, "vCPU_hours": 0.027, "longest_run": "Our DFT code, PBE+D3 relaxation (7 atoms, 500 k-points, 6 steps): 5 s on 4 vCPUs (AMD EPYC)"}, {"method": "rev-vdW-DF2", "program": "VASP 6.6.1", "values": {"volume": 10.64, "a": 4.207}}, {"method": "revPBE+D3", "program": "our DFT code", "values": {"volume": 10.51, "a": 4.191}, "vCPU_hours": 0.03, "longest_run": "Our DFT code, revPBE+D3 relaxation (7 atoms, 500 k-points, 6 steps): 5 s on 4 vCPUs (AMD EPYC)"}, {"method": "rVV10", "program": "VASP 6.6.1", "values": {"volume": 10.68, "a": 4.213}}, {"method": "vdW-DF-cx", "program": "VASP 6.6.1", "values": {"volume": 10.71, "a": 4.216}}, {"method": "vdW-DF2", "program": "VASP 6.6.1", "values": {"volume": 10.85, "a": 4.234}}, {"method": "vdW-DF3-opt2", "program": "VASP 6.6.1", "values": {"volume": 10.59, "a": 4.201}}], "meta-GGAs": [{"method": "LAK", "program": "VASP 6.6.1", "values": {"volume": 10.76, "a": 4.224}}, {"method": "MS2", "program": "VASP 6.6.1", "values": {"volume": 10.57, "a": 4.198}}, {"method": "revTPSS", "program": "VASP 6.6.1", "values": {"volume": 10.62, "a": 4.205}}, {"method": "r²SCAN", "program": "our DFT code", "values": {"volume": 10.66, "a": 4.211}, "vCPU_hours": 0.03, "longest_run": "Our DFT code, r²SCAN single point with band energies (7 atoms, 686 k-points, bands at 118 k-points): 7 s on 4 vCPUs (AMD EPYC)"}, {"method": "r²SCAN", "program": "VASP 6.6.1", "values": {"volume": 10.65, "a": 4.208}}, {"method": "r²SCAN", "program": "ABINIT 10.8.3", "values": {"volume": 10.69, "a": 4.214}}, {"method": "r²SCAN+D3", "program": "our DFT code", "values": {"volume": 10.56, "a": 4.196}, "vCPU_hours": 0.036, "longest_run": "Our DFT code, r²SCAN+D3 relaxation (7 atoms, 500 k-points, 6 steps): 6 s on 4 vCPUs (AMD EPYC)"}, {"method": "r²SCAN+D4", "program": "our DFT code", "values": {"volume": 10.59, "a": 4.2}, "vCPU_hours": 0.036, "longest_run": "Our DFT code, r²SCAN+D4 single point (7 atoms, 1,372 k-points): 7 s on 4 vCPUs (AMD EPYC)"}, {"method": "r²SCAN+rVV10", "program": "our DFT code", "values": {"volume": 10.62, "a": 4.205}, "vCPU_hours": 0.039, "longest_run": "Our DFT code, r²SCAN+rVV10 relaxation (7 atoms, 500 k-points, 6 steps): 9 s on 4 vCPUs (AMD EPYC)"}, {"method": "r²SCAN-L", "program": "VASP 6.6.1", "values": {"volume": 10.64, "a": 4.207}}, {"method": "SCAN", "program": "VASP 6.6.1", "values": {"volume": 10.57, "a": 4.199}}], "hybrid functionals": [{"method": "B3LYP", "program": "our DFT code", "values": {"volume": 10.73, "a": 4.22}, "vCPU_hours": 0.12, "longest_run": "Our DFT code, B3LYP relaxation (7 atoms, 256 k-points, 4 steps): 20 s on 16 vCPUs (AMD EPYC)"}, {"method": "HSE06", "program": "our DFT code", "values": {"volume": 10.64, "a": 4.207}, "vCPU_hours": 0.11, "longest_run": "Our DFT code, HSE06 relaxation (7 atoms, 256 k-points, 4 steps): 17 s on 16 vCPUs (AMD EPYC)"}, {"method": "HSE06", "program": "VASP 6.6.1", "values": {"volume": 10.62, "a": 4.205}}, {"method": "HSE06+D3", "program": "our DFT code", "values": {"volume": 10.38, "a": 4.173}, "vCPU_hours": 0.39, "longest_run": "Our DFT code, HSE06+D3 relaxation (7 atoms, 256 k-points, 5 steps): 79 s on 16 vCPUs (AMD EPYC)"}, {"method": "HSEsol", "program": "our DFT code", "values": {"volume": 10.51, "a": 4.19}, "vCPU_hours": 0.21, "longest_run": "Our DFT code, HSEsol relaxation (7 atoms, 256 k-points, 4 steps): 41 s on 16 vCPUs (Intel Xeon)"}, {"method": "PBE0", "program": "our DFT code", "values": {"volume": 10.63, "a": 4.206}, "vCPU_hours": 0.12, "longest_run": "Our DFT code, PBE0 relaxation (7 atoms, 256 k-points, 4 steps): 20 s on 16 vCPUs (AMD EPYC)"}, {"method": "r²SCAN0", "program": "our DFT code", "values": {"volume": 10.58, "a": 4.199}, "vCPU_hours": 0.14, "longest_run": "Our DFT code, r²SCAN0 relaxation (7 atoms, 256 k-points, 4 steps): 24 s on 16 vCPUs (AMD EPYC)"}, {"method": "r²SCANh", "program": "our DFT code", "values": {"volume": 10.63, "a": 4.206}, "vCPU_hours": 0.18, "longest_run": "Our DFT code, r²SCANh relaxation (7 atoms, 256 k-points, 4 steps): 34 s on 16 vCPUs (Intel Xeon)"}]}, "without_a_value": [{"methods": ["OFR2 in VASP"], "why": "Our set-up doesn't run it."}]}